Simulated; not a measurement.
{"formula": "Mg6In5Sb", "space_group": "P2/m", "property": "orbital make-up of the electronic states", "method": {"name": "r²SCAN, with Löwdin's projections of the states", "program": "our DFT code", "known_error": "In our tests on 61 crystals, our DFT code and VASP agreed within 0.05 eV on a centre and 1 point on a share nine times in ten, but another choice of orbitals often changes a share by 10 to 60% of itself, and typically moves a centre by 0.1 eV, or by 0.3 for an early metal's d and 0.7 for a metal's p."}, "notes": ["Our DFT code projects the states on free atoms' orbitals, made orthogonal by Löwdin's method, and our own script averages over energy, so counts and shares are approximate.", "A shell's centre is the mean energy of the middle 80% of its filled states, over all its element's atoms, and its marks are the means around their 10% and 90% points. Its count includes its share of the bonds, so a formally empty shell has one too.", "Energies are from the Fermi level, and states are counted down to −17 eV. A shell may have gaps between its marks, so its centre is a mean and needn't be a level. Weight in a distant band can pull a mark far out, and the centre too.", "Densities of states are of both spins, and are converged to about 5%, except beside narrow peaks and in dips. Those at the Fermi level are averaged over about 0.1 eV, so beside a steep edge they take in its tail.", "The rest of the states lies in shells that aren't named, such as most elements' outer s, or in no orbital, as between the atoms. Most metals' empty p shells aren't projected on, so their neighbours' counts and shares take in part of that weight.", "These states are calculated without spin–orbit coupling, which would split In 5p and Sb 5p."], "values": {"filled_shells": {"In 5s": {"electrons_per_atom": 1.5, "centre_eV": -5.43, "lower_mark_eV": -8.3, "upper_mark_eV": -1.4}, "In 5p": {"electrons_per_atom": 2.8, "centre_eV": -3.07, "lower_mark_eV": -7.0, "upper_mark_eV": -0.6}, "Sb 5s": {"electrons_per_atom": 1.8, "centre_eV": -9.45, "lower_mark_eV": -10.7, "upper_mark_eV": -3.4}, "Sb 5p": {"electrons_per_atom": 4.0, "centre_eV": -3.41, "lower_mark_eV": -6.3, "upper_mark_eV": -1.0}}, "states_at_the_fermi_level_per_eV_per_atom": 0.38, "mean_states_per_eV_per_atom_in_ranges_from_the_fermi_level": {"−1.5 to 0 eV": 0.36, "−0.3 to 0 eV": 0.35, "0 to 0.3 eV": 0.39, "0 to 1.5 eV": 0.41}, "shares_at_the_fermi_level_percent": {"In 5p": 48, "In 5s": 12, "Sb 5p": 7, "Sb 5s": 1, "the rest": 31}, "states_at_the_fermi_level_per_eV_per_atom_of_its_element": {"In 5s": 0.11, "In 5p": 0.44, "Sb 5s": 0.059, "Sb 5p": 0.32}}, "structure": {"cell": {"a": 5.422, "b": 6.528, "c": 7.807, "beta": 93.47}, "sites": [["Mg", "2i", 0, 0.2493, 0], ["Mg", "4o", 0.3366, 0.2493, 0.6653], ["In", "1d", 0.5, 0, 0], ["In", "2m", 0.1649, 0, 0.3319], ["In", "2n", 0.1592, 0.5, 0.3368], ["Sb", "1e", 0.5, 0.5, 0]], "relaxed_in": "r²SCAN", "starting_structure": "a calculated one from the Alexandria database"}, "ground_state": {"method": "r²SCAN", "program": "our DFT code", "energy_above_hull_meV_per_atom": 77, "magnetic_order": "none"}, "notes_on_the_results": {"notes": ["Within 1.5 eV of the Fermi level the density of states, per eV and atom and averaged over about 0.1 eV, is highest (0.43) at the upper end of that range. Within 1.5 eV of the Fermi level it is lowest (0.33) at −0.65 eV."]}, "run_times": {"this_property": ["Our DFT code, r²SCAN single point with density of states (12 atoms, 210 k-points, 1,080-point k-mesh for the density of states): 62 s on 16 vCPUs (Intel Xeon)."]}}